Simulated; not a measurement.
{"material": "amorphous W₅₉Cu₄₁", "nominal_atomic_percent": {"Cu": 41.0, "W": 59.0}, "how_its_cells_were_made": "The learned potential PET-MAD-S 1.6 cooled 6 melts of about 100 atoms (starting temperature 2300 to 2800 K) at 18 to 60 K/ps, with its pressure corrected to DFT's, to 45% of their starting temperature, and then to 300 K in a few ps. VASP, in r²SCAN at one k-point, without spin, then relaxed each glass's atoms and volume at 0 K. So fast a quench leaves more disorder than a real glass has, and the composition may really crystallise or unmix.", "cell": "Number 4 of 5. One cell's values scatter about the glass's.", "atoms_in_the_cell": {"Cu": 40, "W": 58}, "structure": {"method": "A learned potential's quench, relaxed in r²SCAN by VASP.", "cubic_cell_side_angstrom": 11.239, "positions_angstrom": {"Cu": [[7.94, 9.35, 2.35], [2.92, 7.12, 9.03], [3.0, 8.94, 2.51], [2.02, 10.74, 10.7], [5.41, 6.9, 8.23], [6.7, 9.53, 0.15], [4.06, 4.98, 7.83], [4.32, 5.71, 10.29], [11.01, 11.02, 0.35], [5.74, 9.66, 4.75], [7.53, 2.79, 8.75], [6.02, 0.73, 0.85], [2.0, 5.99, 11.1], [5.59, 9.01, 2.38], [9.81, 1.59, 10.22], [2.72, 9.45, 8.91], [8.73, 7.64, 10.23], [4.17, 10.01, 0.73], [2.49, 8.33, 0.12], [9.92, 3.48, 0.63], [9.44, 4.06, 9.12], [6.47, 6.92, 10.35], [6.96, 1.5, 6.86], [8.5, 9.37, 4.68], [1.02, 3.23, 4.61], [0.64, 8.83, 1.64], [9.82, 3.39, 4.2], [0.86, 4.27, 1.7], [4.64, 8.39, 10.22], [0.27, 4.58, 10.48], [7.75, 2.7, 11.05], [7.43, 10.5, 6.41], [8.51, 5.3, 10.81], [6.54, 4.07, 7.01], [3.32, 9.93, 4.75], [1.55, 5.37, 8.46], [5.52, 0.96, 5.16], [6.31, 4.7, 9.33], [5.39, 2.66, 10.45], [9.64, 8.92, 0.88]], "W": [[2.22, 3.47, 6.96], [6.25, 4.68, 0.73], [7.07, 0.27, 3.27], [3.65, 8.11, 6.67], [9.19, 0.94, 4.79], [5.91, 5.1, 3.2], [4.73, 2.23, 7.95], [0.21, 10.98, 8.85], [7.58, 7.02, 1.34], [5.36, 5.88, 5.74], [1.04, 0.36, 4.33], [4.49, 6.76, 1.51], [10.25, 10.52, 2.97], [3.63, 4.17, 1.08], [2.86, 3.52, 9.76], [5.09, 2.52, 2.83], [0.01, 5.57, 3.93], [8.36, 5.45, 5.22], [1.12, 8.47, 4.48], [7.05, 0.51, 9.55], [2.56, 1.05, 8.57], [7.07, 7.36, 3.83], [7.18, 3.1, 4.7], [8.61, 0.4, 1.06], [7.86, 2.6, 2.34], [0.23, 1.61, 6.47], [3.09, 4.83, 3.66], [10.89, 1.79, 2.37], [10.57, 6.44, 8.8], [1.8, 6.7, 2.41], [4.8, 10.55, 7.17], [10.09, 7.28, 5.94], [0.1, 8.58, 10.15], [9.32, 8.83, 7.96], [1.97, 6.14, 5.7], [9.05, 3.06, 6.71], [3.56, 1.4, 0.44], [4.27, 0.1, 2.95], [6.68, 9.24, 8.7], [9.17, 0.56, 7.82], [2.36, 2.28, 2.77], [3.09, 1.25, 5.77], [1.88, 10.38, 6.71], [10.58, 6.5, 0.84], [10.05, 7.69, 3.23], [9.01, 10.21, 10.09], [1.16, 2.09, 11.2], [0.3, 2.8, 8.66], [8.82, 5.17, 2.5], [4.13, 7.45, 4.16], [8.1, 6.15, 7.85], [6.94, 7.94, 6.4], [4.6, 11.07, 9.72], [0.88, 8.13, 7.5], [1.83, 11.09, 1.92], [10.57, 10.15, 6.02], [10.97, 4.77, 6.54], [4.44, 3.46, 5.44]]}}, "density": {"method": "The volume that VASP's r²SCAN gave after the learned potential's quench.", "known_error": "Against 31 measured amorphous metals it was 3% high on average, and its root-mean-square error in a change was 9%.", "g_per_cm3": 15.4}, "resistivity": {"method": "Calculated by the Kubo–Greenwood formula, in r²SCAN without spin, by our plane-wave PAW DFT code, at 500 eV on a shifted 3×3×3 mesh. The formula's delta function is broadened to a half-width of 0.1 eV at 1/e of its height. The conductivity is averaged over the axes. The structure is VASP's relaxed one, with no thermal motion, so the temperature enters only by the Fermi function. Spin–orbit coupling, localisation beyond the cell, and a real sample's impurities, voids and surfaces are left out.", "known_error": "It narrowly missed our bar on 93 measured amorphous metals with under 40% of Mn, Fe and Co. It was about 10% low on average, and the root-mean-square error of the logarithm was 26% (32% among films), against 53% for one constant. By a split made afterwards, the 71 that are based on transition metals give 21% against 28%, with 83% of clearly different pairs in the right order, where our bar is 85%. All ten that measure over 300 µΩ cm came out at 0.4 to 0.7 of that. Only one of the 93 held nitrogen, and none was a boride or phosphide of an early transition metal.", "cautions": ["Some of these results are doubtful; see the notes after them."], "at_300_k_microohm_cm": 154.0, "at_other_broadenings_microohm_cm": {"0.05 eV": 173.0, "0.2 eV": 146.0, "0.4 eV": 141.0}, "notes_on_the_results": {"cautions": ["In this cell, the program found no broadening at which the conductivity is level at 300 K.", "Among the checked alloys that were calculated at 100 to 200 µΩ cm, one constant did as well as this method (22%), so a small difference from another such alloy may not be real."]}}, "density_of_states": {"method": "Our sums over the same levels, in r²SCAN without spin, by our plane-wave PAW DFT code, each broadened by exp(−x²/s²) with s = 0.15 eV, and counting both spins.", "known_error": "It wasn't checked against measurements. A measured Sommerfeld coefficient is larger than the bare one, by the electrons' coupling to vibrations and spins.", "at_the_fermi_level_per_ev_and_atom": 0.58}, "run_times": ["r²SCAN ground state and Kubo–Greenwood sums in our DFT code (98 atoms): 291 s on 16 vCPUs (AMD EPYC)."]}